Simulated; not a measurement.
{"formula": "Zr2Ru3Sb2", "space_group": "R3m", "property": "spin–orbit splittings at the band edges", "method": {"name": "r²SCAN with spin–orbit coupling", "program": "dft", "known_error": "In our tests on 11 semiconductors with no atom heavier than tellurium, r²SCAN's split-off energies were typically 5% under the measured ones (in Carrier and Wei, arXiv:cond-mat/0403409), while its gaps are usually too narrow, and its spin splittings have had only one test against measurement (Sakano et al., arXiv:1205.3005)."}, "notes": ["The bands, and so the gap, were made self-consistent with spin–orbit coupling, with no atom moved.", "Coordinates of k are in the reciprocal axes of the conventional cell."], "caution": "The crystal's structure or ground state is in some doubt; see the notes after the results.", "structure": {"cell": {"a": 4.504, "c": 21.958}, "sites": [["Zr", "3a", 0, 0, 0], ["Zr", "3a", 0, 0, 0.4922], ["Ru", "3a", 0, 0, 0.1245], ["Ru", "3a", 0, 0, 0.6185], ["Ru", "3a", 0, 0, 0.8729], ["Sb", "3a", 0, 0, 0.2511], ["Sb", "3a", 0, 0, 0.7433]], "relaxed_in": "r²SCAN", "starting_structure": "a calculated one from the Open Quantum Materials Database"}, "values": {"r²SCAN_gap_without_the_coupling_eV": 0.78, "r²SCAN_gap_with_the_coupling_eV": 0.73, "valence_top_at": "Γ", "conduction_bottom_at": "near k = (0.22, 0.39, 0.98)", "valence_split_off_energy_eV": 0.11, "valence_spin_splitting_meV": 0, "valence_spin_splitting_coefficient_α_eV_Å": 0.05, "conduction_spin_splitting_meV": 17}, "ground_state": {"method": "r²SCAN", "program": "dft", "energy_above_hull_meV_per_atom": 0, "magnetic_order": "none"}, "notes_on_the_results": {"notes": ["Without the coupling, the valence edge at Γ has three levels within 1.4 meV. With it, the second pair of levels there lies 13 meV lower than the first, and the third 114 meV lower. That fits one threefold level which the crystal field has split, with a split-off energy of 108 meV, though the levels' orbitals weren't examined.", "Without the coupling, the conduction edge isn't a threefold level that lies clear of the other bands, so it gets no split-off energy.", "Spins at the valence edge: the band's two branches lie within 1 meV of each other. Near Γ they part by 2αk, with a linear coefficient α of 0.05 eV Å along [0 0 1] and next to nothing across it. The two branches carry next to no spin.", "Spins at the conduction edge: the band's two branches lie 17 meV apart. The edge is a valley away from the k-points at which time reversal makes them meet, so it has no linear coefficient. Of such points the band comes nearest to the edge at the zone-boundary point k = (0.5, 0, 0.5), 54 meV higher, near which its branches part by 2αk, with α of 0.35 eV Å along [0 1 0], 0.11 roughly along [2 1 0], and next to nothing at right angles to both.", "The remaining notes are on the crystal's structure and ground state.", "Without spin–orbit coupling, a narrow gap in r²SCAN of a compound of Sb, Te, Hg or Tl can be too wide as well as too narrow."]}, "run_times": {"this_property": ["r²SCAN+SOC single point with band energies (7 atoms, 108 k-points, with a search for the band edges over many further k-points): 14 s on 16 vCPUs (AMD EPYC)."]}}